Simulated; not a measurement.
{"formula": "Ti4Ni2O", "space_group": "Fd-3m", "property": "relaxed structure and ground state", "method": {"name": "rVV10", "program": "VASP 6.6.1", "in_general": "The crystal is relaxed with density functional theory in VASP, a plane-wave PAW code, using rVV10, a nonlocal van der Waals functional, with spin. DFT starts from a learned potential's guess (PET-MAD or PET-OMat) where that lies near the starting structure, and from the starting structure too where the guess goes far. A few collinear magnetic orders are tried wherever a moment survives, and the relaxation keeps the starting symmetry unless such an order lowers it. All this is at 0 K, for perfectly ordered crystals, without zero-point energy, spin–orbit coupling or a Hubbard U. VASP gives the energies, forces and stresses, and our own optimiser moves the atoms and the cell, with the stress corrected for the finite cutoff.", "caveats": ["This functional's exchange is a GGA's, which makes a magnetic insulator's gap far too narrow, or closes it. In our test rev-vdW-DF2 gave NiCl₂ 1.0 eV, where HSE06 gave 4.2."]}, "notes": ["This functional's exchange is a GGA's, which makes a magnetic insulator's gap far too narrow, or closes it. In our test rev-vdW-DF2 gave NiCl₂ 1.0 eV, where HSE06 gave 4.2."], "structure": {"origin_choice": 2, "cell": {"a": 11.372}, "sites": [["Ti", "16c", 0, 0, 0], ["Ti", "48f", 0.4421, 0.125, 0.125], ["Ni", "32e", 0.2118, 0.2118, 0.2118], ["O", "16d", 0.5, 0.5, 0.5]], "relaxed_in": "rVV10", "starting_structure": "a measured one from the Crystallography Open Database", "before_relaxation": {"space_group": "Fd-3m", "origin_choice": 2, "cell": {"a": 11.328}, "sites": [["Ti", "16c", 0, 0, 0], ["Ti", "48f", 0.437, 0.125, 0.125], ["Ni", "32e", 0.209, 0.209, 0.209], ["O", "16d", 0.5, 0.5, 0.5]]}}, "values": {"volume_Å3_per_atom": 13.13, "density_g_per_cm3": 5.87, "formation_energy_eV_per_atom": -1.105, "band_gap_eV": 0.0, "magnetic_order": "ferromagnetic", "net_spin_moment_μB_per_formula_unit": 0.86, "largest_atomic_spin_moment_μB": 0.12}, "measured": ["Measured at an unlisted temperature: a = 11.328 Å (Transactions of the Metallurgical Society of AIME 227, 674, 1963; COD 1527849). The relaxed volume is 1.2% larger. In the measured cell, the relaxed fractional coordinates put every atom within 0.06 Å of its measured place."], "notes_on_the_results": {"notes": ["Relaxed Ti₄Ni₂O: space group Fd-3m, 28 atoms in the primitive cell, 13.13 Å³ per atom, 5.87 g/cm³", "Neighbours: Ti1 has 6 Ni at 2.49 Å and 6 Ti at 2.97 Å [icosahedron]. Ti2 has 2 O at 2.12 Å (144° apart), 4 Ni (2 at 2.63 and 2 at 2.97 Å) and 10 Ti (4 at 2.94, 2 at 2.97 and 4 at 3.04 Å). Ni has 9 Ti (3 at 2.49, 3 at 2.63 and 3 at 2.97 Å) and 3 Ni at 2.79 Å. O has 6 Ti at 2.12 Å [OTi₆ octahedron].", "Formation energy: −1.105 eV per atom, from hcp Ti (space group P6_3/mmc), ferromagnetic fcc Ni (space group Fm-3m) and O₂ molecules.", "Magnetism: undecided, since the lowest states are too close to rank with confidence. One has no moments, and the results here are for another, which is ferromagnetic, with a net moment of 0.86 μB per formula unit (μ₀M = 0.109 T). The pairs that O bridges at over 140° are Ti–O–Ti at 4.23 Å (180°). The moments within atomic spheres, whose radii are about 0.4 of each atom's shortest bond and so grow with it, are Ti1 0.05, Ti2 0.12, Ni 0.11 μB. DFT often gives a metal weak moments that the real one lacks, so these may not be real.", "This is the lowest state found from nine collinear starts. On the structure relaxed from parallel spins, rougher runs with fewer k-points give the states these energies in meV per magnetic atom: parallel, 0; no moments, +0.8. With the full k-points, and relaxed only where that promised a gain, the best other state lies 0.6 meV per magnetic atom higher. The atoms that count as magnetic here are 3/4 of the Ti and all of the Ni.", "Band gap (rVV10): none, so it is a metal. The density of states at the Fermi level, averaged over about 0.1 eV, is 1.25 per eV per atom. Its spin polarisation is 42%, in favour of the majority spin."]}, "run_times": {"this_calculation": ["VASP, rVV10 single point, 12 runs: from 3.5 min (28 atoms, 4×4×4 k-mesh, light settings) to 42 min (56 atoms, 32 k-points, spin-polarised, light settings) on 32 vCPUs, summing to 2.0 h.", "The learned potential PET-OMat, finite-difference Hessian to precondition DFT's relaxation (28 atoms): 10 s on 4 vCPUs (AMD EPYC).", "VASP, rVV10 relaxation (28 atoms, 4×4×4 k-mesh, spin-polarised, 4 steps): 22 min on 32 vCPUs (Intel Xeon).", "VASP, rVV10 single point with band energies (28 atoms, 5×5×5 k-mesh, bands at 32 k-points, spin-polarised): 41 min on 32 vCPUs (Intel Xeon).", "Together these used 97 vCPU-hours."]}}